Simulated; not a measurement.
{"material": "amorphous Si₁₅As₆Se₇₉", "family": "selector and phase-change alloys", "design": {"base": "Se", "second": "Si", "second_percent": 15, "third": "As", "third_percent": 6, "fourth": null, "fourth_percent": 0}, "nominal_atomic_percent": {"As": 6.0, "Se": 79.0, "Si": 15.0}, "method": "One cell of this glass, which learned potentials quenched from the melt and DFT then relaxed. One cell's values scatter about the glass's. The melts were cooled under a load, which was chosen to bring six trial glasses near their measured densities. So fast a quench leaves more disorder than a real glass has, and the composition may really crystallise or unmix. VASP then calculated the cells in r²SCAN+rVV10 at one k-point, without spin. A learned potential proposes how the ions follow a strain or a field, and directions in which it slides are pinned. That can leave one cell's modulus a fifth too high. The moduli are Voigt's averages, an upper bound. Neighbours are counted within 0.4 Å of the sum of their covalent radii but not across four-membered rings, and their means are over the atoms. The mean bond length averages each kind of bond's median. The formation energy is from the elements' crystals and molecules, with no correction. The electrons' responses are plain r²SCAN's. The spectrum is of independent electrons on a finer mesh, with the empty bands raised by HSE06's shift. Tauc's line is fitted where α is 100,000 to 400,000 per cm. The index is at 1550 nm, from that spectrum alone. The index leaves out the defects' absorption, below the Tauc gap or under 0.25 eV in r²SCAN. A nearly gapless cell's index can be a fifth from the others'.", "check_against_measurements": {"summary": "Against measurements on chalcogenide films and glasses, this method's mean error, and its root-mean-square error in a change, were: density 3% low and 4% (32 cases, and 1 with no value); Young's modulus 14% low and 20% (32 cases); index 7% high and 11% (18 cases); dielectric constant κ 4% high and 24% (8 cases, and 2 with no value); Tauc gap 22% low and 29% (27 cases). Over amorphous materials of all sorts, they were 1% high and 2% for 50 bond lengths, and 1% high and 13% for 53 coordination numbers. Between like materials the Tauc gap did no better than predicting no change. There were too few cases to judge dielectric constant κ. No formation energy or thermal conductivity was compared.", "properties": {"density": {"bar": "met", "least_change_taken_as_resolved": "10%"}, "Young's modulus": {"bar": "missed, with an error in a change of 20%, against a bar of 13% and 44% for predicting no change", "least_change_taken_as_resolved": "22%"}, "refractive index": {"bar": "missed, with an error in a change of 11%, against a bar of 3.5% and 22% for predicting no change", "least_change_taken_as_resolved": "13%"}, "mean bond length": {"bar": "missed, with an error in a change of 2.7% among films, against a bar of 2% and 22% for predicting no change", "least_change_taken_as_resolved": "4%"}, "mean coordination number": {"bar": "missed, with an error in a change of 13% (15% among films), against a bar of 10% and 69% for predicting no change", "least_change_taken_as_resolved": "17%"}}, "failed": {"Tauc gap, between like materials": "an error in a change of 29%, against a bar of 9% and 24% for predicting no change"}}, "atoms_in_the_cell": {"As": 6, "Se": 79, "Si": 15}, "density_g_per_cm3": 3.797, "youngs_modulus_gpa": 11.882, "mean_coordination": 2.36, "mean_bond_length_angstrom": 2.338, "formation_energy_ev_per_atom": -0.159, "bulk_modulus_gpa": 9.164, "shear_modulus_gpa": 4.627, "failures": [], "structure_from_the_learned_potential": {"cubic_cell_side_angstrom": 14.526, "positions_angstrom": {"As": [[11.4, 13.01, 0.073], [7.865, 13.319, 13.273], [9.334, 14.054, 9.419], [0.14, 5.967, 5.489], [4.596, 1.526, 6.047], [0.673, 4.099, 11.616]], "Se": [[11.766, 3.227, 0.844], [3.148, 8.122, 12.188], [2.455, 10.915, 5.018], [0.985, 7.778, 6.85], [11.339, 12.462, 3.505], [3.477, 6.2, 9.183], [6.786, 2.516, 5.797], [5.418, 11.036, 4.011], [9.309, 6.737, 9.75], [1.761, 4.532, 13.77], [1.942, 12.833, 7.909], [11.727, 8.827, 11.66], [8.615, 2.329, 2.713], [8.383, 2.829, 10.124], [1.381, 9.03, 10.972], [9.199, 13.313, 3.943], [12.915, 4.804, 12.142], [6.224, 6.319, 11.459], [2.436, 7.792, 14.384], [0.062, 7.137, 10.399], [7.207, 5.595, 3.474], [10.39, 12.199, 10.518], [12.399, 6.757, 5.753], [6.487, 9.181, 8.935], [9.793, 4.172, 1.616], [11.625, 3.049, 12.995], [4.754, 8.05, 5.975], [12.348, 13.994, 2.071], [13.681, 10.761, 0.107], [13.422, 10.743, 8.853], [4.763, 2.909, 2.534], [0.579, 1.693, 11.514], [9.415, 14.405, 0.244], [0.631, 6.859, 3.283], [7.293, 12.744, 9.632], [0.413, 4.276, 8.225], [12.806, 7.128, 0.461], [4.563, 13.223, 3.874], [6.802, 11.12, 5.961], [6.543, 11.789, 0.177], [2.759, 10.005, 0.673], [3.723, 2.382, 8.182], [8.693, 7.928, 5.991], [11.608, 5.654, 3.795], [10.632, 2.898, 9.256], [6.173, 0.016, 2.701], [0.161, 1.42, 0.745], [9.436, 14.317, 6.068], [13.05, 14.525, 8.868], [9.979, 3.465, 5.621], [6.57, 5.564, 7.613], [6.195, 0.543, 13.524], [12.701, 14.332, 13.009], [5.241, 13.966, 7.009], [9.549, 6.373, 13.398], [0.055, 10.83, 5.28], [6.378, 7.731, 0.54], [3.022, 10.817, 7.287], [1.162, 1.704, 5.714], [10.86, 4.475, 7.62], [7.989, 9.562, 12.067], [10.045, 9.819, 0.334], [11.07, 1.418, 5.635], [10.743, 8.543, 9.484], [3.923, 5.133, 2.095], [3.354, 2.806, 13.617], [14.272, 2.794, 4.117], [2.441, 13.731, 13.25], [0.79, 10.364, 1.81], [5.587, 14.285, 9.363], [3.225, 4.842, 5.555], [9.136, 1.002, 11.351], [8.809, 10.264, 5.277], [0.805, 3.325, 2.118], [12.973, 13.623, 6.675], [6.699, 4.292, 14.35], [13.821, 12.567, 11.887], [3.201, 13.519, 0.974], [12.155, 9.237, 3.225]], "Si": [[6.033, 5.697, 1.499], [7.272, 6.31, 13.494], [4.389, 6.087, 7.092], [7.528, 7.936, 10.522], [2.114, 3.387, 6.944], [9.846, 8.596, 12.95], [12.97, 7.151, 2.737], [14.45, 12.002, 7.221], [5.465, 13.712, 0.654], [6.755, 3.366, 3.663], [1.284, 6.384, 8.611], [12.177, 9.261, 0.959], [6.728, 7.795, 7.12], [12.594, 12.566, 9.978], [1.636, 1.321, 13.497]]}}, "structure_relaxed_by_dft": {"cubic_cell_side_angstrom": 14.596, "positions_angstrom": {"As": [[11.363, 13.057, 14.549], [7.892, 13.425, 13.359], [9.287, 14.081, 9.524], [0.226, 6.096, 5.512], [4.669, 1.506, 6.056], [0.488, 4.077, 11.714]], "Se": [[11.757, 3.215, 0.993], [3.146, 8.128, 12.213], [2.459, 10.943, 5.039], [1.076, 7.812, 6.997], [10.977, 12.32, 3.421], [3.502, 6.11, 9.282], [6.853, 2.517, 5.786], [5.625, 11.096, 3.916], [9.357, 6.751, 9.812], [1.563, 4.59, 13.856], [1.997, 12.906, 7.933], [11.814, 8.83, 11.7], [8.532, 2.303, 2.63], [8.281, 2.772, 9.84], [1.311, 8.974, 11.03], [9.099, 13.586, 4.058], [12.77, 4.71, 12.24], [6.269, 6.387, 11.554], [2.529, 7.84, 14.443], [0.051, 7.05, 10.477], [7.261, 5.615, 3.48], [10.427, 12.313, 10.694], [12.571, 6.923, 5.729], [6.528, 9.206, 9.021], [9.805, 4.193, 1.752], [11.591, 2.946, 13.21], [4.737, 8.06, 6.118], [12.292, 13.728, 2.099], [13.822, 10.801, 14.592], [13.448, 10.841, 8.882], [4.75, 2.99, 2.552], [0.489, 1.663, 11.639], [9.505, 0.013, 0.13], [0.846, 7.055, 3.346], [7.248, 12.768, 9.8], [0.429, 4.233, 8.206], [13.057, 7.119, 0.423], [4.635, 13.213, 3.835], [6.669, 11.044, 6.07], [6.673, 11.935, 0.313], [2.829, 10.069, 0.647], [3.777, 2.334, 8.187], [8.657, 7.99, 6.014], [11.906, 5.745, 3.772], [10.598, 3.014, 9.179], [6.132, 0.126, 2.71], [0.098, 1.414, 0.842], [9.726, 14.578, 6.085], [12.926, 0.011, 8.822], [10.046, 3.651, 5.548], [6.598, 5.547, 7.646], [6.166, 0.535, 13.547], [12.808, 14.397, 13.1], [5.394, 14.032, 7.032], [9.622, 6.357, 13.424], [0.091, 10.83, 5.372], [6.487, 7.771, 0.553], [3.083, 10.896, 7.292], [1.217, 1.672, 5.712], [10.889, 4.605, 7.568], [8.103, 9.609, 12.127], [10.191, 9.747, 0.331], [11.227, 1.654, 5.389], [10.827, 8.53, 9.525], [3.955, 5.228, 2.126], [3.204, 2.9, 13.772], [14.393, 2.888, 4.199], [2.451, 13.852, 13.32], [0.826, 10.413, 1.738], [5.557, 14.299, 9.407], [3.252, 4.838, 5.596], [9.039, 1.128, 11.31], [8.853, 10.375, 5.834], [0.817, 3.321, 2.174], [13.104, 13.686, 6.641], [6.734, 4.315, 14.426], [13.884, 12.673, 11.879], [3.205, 13.525, 0.952], [12.398, 9.316, 3.134]], "Si": [[6.076, 5.738, 1.502], [7.343, 6.326, 13.574], [4.393, 6.06, 7.173], [7.601, 7.974, 10.601], [2.153, 3.343, 6.957], [9.937, 8.586, 12.995], [13.262, 7.241, 2.696], [14.557, 12.088, 7.28], [5.474, 13.826, 0.672], [6.768, 3.392, 3.659], [1.312, 6.321, 8.694], [12.364, 9.255, 0.863], [6.733, 7.791, 7.23], [12.593, 12.66, 10.006], [1.552, 1.335, 13.645]]}}, "run_times": ["melt and quench on a learned NEP in LAMMPS, and an anneal on PET-MAD-S 1.6, 6 runs (100 atoms): 719 to 793 s each on 4 vCPUs (Intel Xeon).", "r²SCAN+rVV10 relaxation in VASP, 6 runs (100 atoms): 263 to 2,231 s each on 16 vCPUs (AMD EPYC, Intel Xeon).", "r²SCAN response to a field in VASP, 4 runs (100 atoms): 1,042 to 1,936 s each on 16 vCPUs (AMD EPYC, Intel Xeon).", "r²SCAN+rVV10 force constants in VASP, 4 runs (100 atoms): 418 to 808 s each on 16 vCPUs (AMD EPYC, Intel Xeon).", "r²SCAN+rVV10 elastic constants in VASP, with no result: 861 s on 16 vCPUs (AMD EPYC).", "HSE06 levels in VASP, 4 runs (100 atoms): 136 to 223 s each on 16 vCPUs (AMD EPYC, Intel Xeon).", "r²SCAN optical spectrum in VASP, 4 runs (100 atoms): 430 to 713 s each on 16 vCPUs (AMD EPYC, Intel Xeon).", "r²SCAN+rVV10 elastic constants in VASP, 5 runs (100 atoms): 659 to 1,114 s each on 16 vCPUs (AMD EPYC, Intel Xeon)."]}